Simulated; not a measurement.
{"formula": "W2Al3Ge", "space_group": "P1", "property": "Bader charges", "method": {"name": "r²SCAN, with Bader's analysis of the density", "program": "our DFT code", "known_error": "In our tests on over 100 crystals, our DFT code's and VASP's mean charges of an element differed by 0.01 e in the median, and by about 0.3 e at most, in perchlorates, where our DFT code's match a calculation with all the electrons."}, "notes": ["Sites are numbered by element in the order of the structure's list, and are given only where an element's atoms differ by 0.05 e or more.", "A Bader charge is not an oxidation state: in a salt it's usually smaller, and in an alloy it also counts how the atoms share the space.", "Our own script averages the atoms' charges, and gives any maximum of the density on a bond between two like atoms of a non-metal or metalloid to those atoms.", "Electrons between the atoms, as in an electride, count as an atom's unless the density has a maximum there.", "The values leave out spin–orbit coupling."], "values": {"mean_charges_e": {"W": -1.89, "Al": 1.55, "Ge": -0.85}, "charges_of_unlike_sites_e": {"W1": -1.36, "W2": -1.35, "W3": -1.88, "W4": -2.46, "W5": -2.38, "W6": -1.93, "Al1": 1.6, "Al2": 1.6, "Al3": 1.47, "Al4": 1.58, "Al5": 1.5, "Al6": 1.59, "Al7": 1.61, "Al8": 1.54, "Al9": 1.45}, "mean_basin_volumes_Å3": {"W": 25.2, "Al": 7.4, "Ge": 17.5}}, "structure": {"cell": {"a": 4.825, "b": 4.837, "c": 13.36, "alpha": 90.49, "beta": 90.79, "gamma": 60.06}, "sites": [["W", "1a", 0, 0, 0], ["W", "1a", -0.0056, 0.4479, 0.8399], ["W", "1a", 0.5428, 0.4457, 0.6688], ["W", "1a", 0.5663, 0.4425, 0.1713], ["W", "1a", 0.9561, 0.4428, 0.3359], ["W", "1a", 0.9639, 0.0157, 0.5039], ["Al", "1a", 0.211, 0.1132, 0.6698], ["Al", "1a", 0.2347, 0.1053, 0.1712], ["Al", "1a", 0.2865, 0.7807, 0.3365], ["Al", "1a", 0.3404, 0.3199, 0.0049], ["Al", "1a", 0.3028, 0.3365, 0.5026], ["Al", "1a", 0.334, 0.788, 0.835], ["Al", "1a", 0.6237, 0.1072, 0.3356], ["Al", "1a", 0.8746, 0.7775, 0.6705], ["Al", "1a", 0.8986, 0.7812, 0.1699], ["Ge", "1a", 0.6344, 0.6773, 0.5027], ["Ge", "1a", 0.6606, 0.1179, 0.8346], ["Ge", "1a", 0.6672, 0.6622, 0.0054]], "relaxed_in": "r²SCAN", "starting_structure": "a calculated one from the Materials Project"}, "ground_state": {"method": "r²SCAN", "program": "our DFT code", "energy_above_hull_meV_per_atom": 48, "magnetic_order": "none"}, "run_times": {"this_property": ["Our DFT code, r²SCAN single point with Bader charges (18 atoms, 360 k-points): 75 s on 16 vCPUs (AMD EPYC)."]}}